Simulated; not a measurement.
{"formula": "Cs2RbYF6", "space_group": "Fm-3m", "property": "Seebeck coefficient against doping and temperature", "of": {"carriers": "electrons"}, "method": {"name": "Boltzmann equation at a constant relaxation time, on r²SCAN's bands with spin–orbit coupling", "program": "The DFT code and BoltzTraP2 26.3.1", "known_error": "In our only tests with gaps over 1 eV in r²SCAN, on three oxides and TiCoSb, whose gaps reach 2.2 eV, it fell short of all 14 measured coefficients, typically by a third."}, "notes": ["BoltzTraP2 interpolated the bands from 46 k-points that symmetry leaves distinct, and misses further points near the edges by about 3 meV.", "Each mass is that of one parabolic band with as many electrons and the same conductivity or Seebeck coefficient.", "While one sign of carrier conducts, the coefficient depends on how the relaxation time changes with energy, and not on its length. The second set of values has scattering in proportion to the density of states, which in doped crystals missed measurements by more, nearly always falling short, and sometimes had the wrong sign.", "The highest power factor is sought among the dopings of 10¹⁷ to 10²¹ per cm³ that give the coefficient the carriers' own sign, and leave the Fermi level within 0.5 eV of the gap.", "Doping only moves the Fermi level in the static crystal's bands, which is crude at 10²¹ per cm³. Phonon drag and polarons are left out, and whether the crystal can be so doped or so heated isn't calculated.", "The remaining notes are on the crystal's structure and ground state.", "A real form can lie above another if it is made at high pressure or temperature. DFT can also misrank two forms, as r²SCAN puts rutile above anatase, and hcp Co above bcc.", "The gap of a halide in r²SCAN is typically 25 to 35% too narrow, by our tests."], "caution": "Some of these results are doubtful; see the notes after them.", "structure": {"cell": {"a": 9.652}, "sites": [["Cs", "8c", 0.25, 0.25, 0.25], ["Rb", "4a", 0, 0, 0], ["Y", "4b", 0.5, 0.5, 0.5], ["F", "24e", 0.2758, 0, 0]], "relaxed_in": "r²SCAN", "starting_structure": "a measured one from the Crystallography Open Database"}, "values": {"net_doping_per_cm3": [1e+18, 1e+19, 1e+20, 1e+21], "seebeck_coefficient_microvolt_per_K": {"300 K": [-400, -209, -66, null], "600 K": [-490, -294, -121, null], "900 K": [-543, -346, -163, null]}, "seebeck_coefficient_with_scattering_by_density_of_states_microvolt_per_K": {"300 K": [-351, -167, -43, null], "600 K": [-441, -248, -85, null], "900 K": [-493, -297, -120, null]}, "conductivity_over_relaxation_time_1e18_per_ohm_m_s": {"300 K": [0.057, 0.57, 5.5, null], "600 K": [0.056, 0.56, 5.4, null], "900 K": [0.055, 0.55, 5.3, null]}, "fermi_level_above_the_conduction_band_bottom_eV": {"300 K": [-0.05, 0.02, 0.15, null], "600 K": [-0.16, -0.04, 0.14, null], "900 K": [-0.3, -0.11, 0.12, null]}, "conductivity_mass_in_electron_masses": {"300 K": [0.49, 0.49, 0.51, null], "600 K": [0.5, 0.5, 0.52, null], "900 K": [0.52, 0.52, 0.53, null]}, "seebeck_mass_in_electron_masses": {"300 K": [0.48, 0.48, 0.49, null], "600 K": [0.49, 0.49, 0.49, null], "900 K": [0.49, 0.49, 0.49, null]}, "highest_power_factor_over_relaxation_time_1e10_W_per_m_K2_s": {"300 K": 2.9, "600 K": 8.0, "900 K": 14}, "doping_at_that_power_factor_per_cm3": {"300 K": 3e+19, "600 K": 8e+19, "900 K": 1e+20}, "seebeck_coefficient_at_that_power_factor_microvolt_per_K": {"300 K": -129, "600 K": -136, "900 K": -136}, "gap_of_these_bands_eV": 7.18}, "ground_state": {"method": "r²SCAN", "program": "dft", "energy_above_hull_meV_per_atom": 11, "magnetic_order": "none"}, "notes_on_the_results": {"notes": ["The bands have a gap of 7.18 eV, against a gap of 7.22 eV without spin–orbit coupling.", "Within 0.3 eV of their bottom, the conduction bands have minima at Γ (one valley).", "A null Seebeck coefficient at one doping is where the Fermi level would lie over 0.5 eV beyond the gap, which wasn't calculated.", "The remaining notes are on the crystal's structure and ground state.", "The crystal lies 11 meV per atom above another structure of this formula, one from Alexandria in space group P-1."]}, "run_times": {"this_property": ["r²SCAN+SOC single point with band energies, 2 runs (10 atoms, 4×4×4 k-mesh): 8 s (bands at 16 k-points) and 14 s (bands at 55 k-points) on 16 vCPUs (AMD EPYC).", "r²SCAN+SOC single point with band energies (10 atoms, 4×4×4 k-mesh, bands at 7 k-points): 11 s on 4 vCPUs (AMD EPYC).", "BoltzTraP2, band interpolation and Boltzmann transport (10 atoms, 19 bands, 46 irreducible k-points): 8 s on 4 vCPUs (AMD EPYC).", "BoltzTraP2, band interpolation and search for valleys (10 atoms, 19 bands, 46 irreducible k-points): 4 s on 4 vCPUs (AMD EPYC).", "Together these used 7.4 vCPU-minutes."]}}